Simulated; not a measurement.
{"formula": "Re3Se4Br", "space_group": "P2_1/c", "property": "Bader charges", "method": {"name": "r²SCAN, with Bader's analysis of the density", "program": "our DFT code", "known_error": "In our tests on over 100 crystals, our DFT code's and VASP's mean charges of an element differed by 0.01 e in the median, and by about 0.3 e at most, in perchlorates, where our DFT code's match a calculation with all the electrons."}, "notes": ["Sites are numbered by element in the order of the structure's list, and are given only where an element's atoms differ by 0.05 e or more.", "A Bader charge is not an oxidation state: in a salt it's usually smaller, and in an alloy it also counts how the atoms share the space.", "Our own script averages the atoms' charges, and gives any maximum of the density on a bond between two like atoms of a non-metal or metalloid to those atoms.", "The values leave out spin–orbit coupling.", "The remaining notes are on the crystal's structure and ground state.", "The gap in r²SCAN is typically 20 to 30% too narrow, by our tests.", "With spin–orbit coupling a gap in r²SCAN is usually too narrow, so it needn't be nearer the real one than the gap without."], "caution": "The crystal's structure or ground state is in some doubt; see the notes after the results.", "values": {"mean_charges_e": {"Re": 0.76, "Se": -0.45, "Br": -0.48}, "charges_of_unlike_sites_e": {"Re1": 0.79, "Re2": 0.79, "Re3": 0.72, "Se1": -0.43, "Se2": -0.53, "Se3": -0.43, "Se4": -0.43}, "mean_basin_volumes_Å3": {"Re": 14.4, "Se": 29.8, "Br": 34.9}}, "structure": {"cell": {"a": 6.646, "b": 11.925, "c": 11.557, "beta": 113.13}, "sites": [["Re", "4e", 0.029, 0.1391, 0.4358], ["Re", "4e", 0.0271, 0.0696, 0.649], ["Re", "4e", 0.298, 0.5189, 0.0604], ["Se", "4e", 0.2364, 0.7175, 0.9798], ["Se", "4e", 0.2756, 0.0532, 0.3392], ["Se", "4e", 0.2873, 0.585, 0.2646], ["Se", "4e", 0.3437, 0.1793, 0.6423], ["Br", "4e", 0.0848, 0.1542, 0.8705]], "relaxed_in": "r²SCAN", "starting_structure": "a measured one from the Crystallography Open Database"}, "ground_state": {"method": "r²SCAN", "program": "our DFT code", "energy_above_hull_meV_per_atom": 0, "magnetic_order": "none"}, "notes_on_the_results": {"notes": ["The basins leave out 6% of the cell, where the density is under 0.001 electrons per bohr³.", "The remaining notes are on the crystal's structure and ground state.", "Its volume ends 7% larger than in the measured structure from which it began, which is beyond the usual error.", "Learned potentials relaxed some other structures of this formula and put them higher, and DFT didn't calculate them, so one may still be lower.", "The ground state's band edges weren't searched for again with spin–orbit coupling, so its gap with that may be too wide."]}, "run_times": {"this_property": ["Our DFT code, r²SCAN single point with Bader charges (32 atoms, 48 k-points): 59 s on 16 vCPUs (AMD EPYC)."]}}